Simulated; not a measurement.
{"formula": "Ba(OH)I", "space_group": "Pnma", "property": "lattice thermal conductivity", "of": {"temperature_K": 300}, "method": {"name": "the phonons' Boltzmann equation with three-phonon, four-phonon and isotope scattering, and wave-like tunnelling between branches, on forces from r²SCAN+rVV10", "program": "The DFT code, phono3py 4.13 and FourPhonon 1.3, with our own scripts for the force constants", "known_error": "In our tests near 300 K, some in PBEsol, crystals that were too anharmonic for this method or had imaginary modes came out at 0.3 to 4 times the measured value."}, "notes": ["The crystal is taken as perfectly ordered, and any mixing of its elements on one kind of site, as in a solid solution, would usually lower the conductivity, and greatly if their masses differ widely.", "Wavevectors q are in the reciprocal axes of the conventional cell.", "The values leave out spin–orbit coupling.", "The remaining notes are on the crystal's structure and ground state.", "The gap in r²SCAN+rVV10 is typically 20 to 30% too narrow, by our tests.", "With spin–orbit coupling a gap in r²SCAN+rVV10 is usually too narrow, so it needn't be nearer the real one than the gap without."], "caution": "Some of these results are doubtful; see the notes after them.", "values": {"conductivity_W_per_m_K": null}, "structure": {"cell": {"a": 7.981, "b": 4.481, "c": 11.002}, "sites": [["Ba", "4c", 0.1884, 0.25, 0.0813], ["O", "4c", 0.3676, 0.25, 0.4646], ["H", "4c", 0.285, 0.25, 0.4005], ["I", "4c", 0.4695, 0.25, 0.8195]], "relaxed_in": "r²SCAN+rVV10", "starting_structure": "a calculated one from the Materials Project"}, "ground_state": {"method": "r²SCAN+rVV10", "program": "dft", "energy_above_hull_meV_per_atom": 0, "magnetic_order": "none"}, "notes_on_the_results": {"notes": ["The conductivity isn't settled, since the calculation gives its phonons a mean width of 24.0% of their frequencies, counting none as over 100%, which is too wide for the method, whose limit is 8%. That width may be the method's error, since the crystal has stiff bonds, with phonons up to 3760 cm⁻¹, and where such bonds swing, as in a molecular ion, this method can overstate four-phonon scattering. Without four-phonon scattering, whose calculated rates are unsure once they are so high, the mean width would be 2.3%. The fitted force constants give no imaginary phonon.", "The solution itself came to 0.78 W/(m K), as a mean over directions. That and the figures below may be far off, and count as no values. In our tests, crystals that were too anharmonic mostly came out at 0.4 to 0.9 times their measured conductivities, but CuI at 4 times. The force constants were fitted to the forces in 86 randomly displaced supercells, with Born charges found by perturbation theory with r²SCAN.", "By direction, the solution came to 0.80 W/(m K) along a, 0.65 along b and 0.90 along c.", "The heat capacity is 1.38 MJ/(m³ K). In displacements as large as classical thermal motion's, the cubic forces are 23% of the harmonic ones. The strongest bonds set that figure, which says little of a loosely held atom. Over all the modes, most of which carry little heat, the phonons' widths are on average 24.0% of their frequencies, and would be 2.3% without four-phonon scattering. Four-phonon collisions make 57% of the scattering of those that carry the heat.", "Half of the heat is carried by phonons below 41 cm⁻¹, and nine tenths below 259, in a spectrum that reaches 3760 and whose widest gap runs from 548 to 3759. Half is carried by free paths of over 2.5 nm, in modes that hold 2.1% of the heat capacity. Half is carried by phonons that are faster than 1.5 km/s, and half by those that live longer than 1.8 ps. These medians follow whichever modes still carry the heat, so more scattering can raise them.", "By frequency, in steps of 50 cm⁻¹ from zero, the shares of the heat are 54, 23, 7, 0, 4 and 10%, with 2% above 300. By branch, counted from the lowest at each wavevector, the first 6 carry 13, 17, 16, 2, 4 and 3%, and the other 42 together 45%.", "These are the 8 modes with the largest shares of the heat on this mesh of 455 wavevectors, each with its number of equivalent wavevectors, its frequency, speed and lifetime, and their joint share: branch 3 at q = (0, 0, 1/5), ×2, 15 cm⁻¹, 2.5 km/s, 29 ps, 5.1%; branch 3 at q = (0, 1/13, 0), ×2, 19 cm⁻¹, 3.3 km/s, 11 ps, 3.2%; branch 2 at q = (1/7, 1/13, 0), ×4, 16 cm⁻¹, 1.9 km/s, 14 ps, 2.3%; branch 2 at q = (1/7, 1/13, 1/5), ×8, 18 cm⁻¹, 1.8 km/s, 7.7 ps, 2.0%; branch 3 at q = (0, 1/13, 1/5), ×4, 24 cm⁻¹, 2.9 km/s, 4.6 ps, 1.9%; branch 3 at q = (1/7, 0, 0), ×2, 18 cm⁻¹, 3.0 km/s, 7.0 ps, 1.8%; branch 2 at q = (0, 0, 1/5), ×2, 10 cm⁻¹, 1.6 km/s, 22 ps, 1.5%; branch 1 at q = (0, 1/13, 1/5), ×4, 13 cm⁻¹, 1.5 km/s, 14 ps, 1.5%. The modes nearest Γ also stand for the longer waves that the mesh misses, so their shares, and those of the lowest frequencies, depend on the mesh. The four-phonon rates are sampled at random, so the lifetime and share of a mode that is scattered mostly that way can be far off.", "It would be 114% higher without four-phonon scattering, the same with one isotope of each element, and the same by relaxation times, which treat every collision as resisting the flow. Tunnelling between modes gives 62% of it, or 0.48 W/(m K), which is left out of the shares of the heat above. Our own correction for the longest sound waves, which phono3py's mesh samples poorly, gives 5% of the conductivity. In grains of 100 nm, whose walls scatter every phonon, it is 0.75 W/(m K), or 96% as much. That includes 0.48 W/(m K) of tunnelling, which was calculated again with the walls' scattering added to the modes' widths. Of the heat in those grains, tunnelling aside, half is carried below 51 cm⁻¹ and nine tenths below 266, and the lowest three branches carry 41%. With tunnelling, the conductivity within such a grain is 0.78 W/(m K) along a, 0.62 along b and 0.86 along c. Tunnelling isn't calculated again for the mean values without four-phonon scattering and with one isotope of each element, but is held at 0.48 W/(m K).", "By the fitted force constants, the lowest optical mode at Γ is 36 cm⁻¹, moving the atoms mostly along c, with 54% of its kinetic energy on Ba and 43% on I; and the lowest mode of the waves that double the cell, at q = (0, 0, 1/2), is 23 cm⁻¹, moving the atoms mostly along a, with 52% of its kinetic energy on Ba and 42% on I. Under 40 cm⁻¹ the fit can be off by tens of cm⁻¹, and can hide a weak instability. A mode can be low because its atoms are heavy, so these shares needn't show which atom is held most loosely.", "At 300 K its phonons are strongly damped. Heat then also shifts their frequencies, which is left out, and can change the value by a third or more. The widths and the four-phonon share may be too high, and the conductivity too low, since the crystal has stiff bonds, with phonons up to 3760 cm⁻¹, and where such bonds swing, as in a molecular ion, this method can overstate four-phonon scattering. Hydrogen's zero-point motion is large, and its effect on the force constants is left out. In our test, r²SCAN gave LiH 1.5 times its measured conductivity, and NaH 3 times a pressed pellet's.", "A separate calculation of its harmonic spectrum, by frozen waves, found no imaginary mode at its own wavevectors."]}, "run_times": {"this_property": ["Drawing of randomly displaced supercells: 1 s on 4 vCPUs (AMD EPYC).", "r²SCAN+rVV10 single point, 82 runs: from 7 s (64 atoms, 2 k-points) to 24 s (80 atoms, 6 k-points) on 16 vCPUs (AMD EPYC), summing to 16 min.", "r²SCAN+rVV10 single point, 8 runs: from 15 s (48 atoms, 2 k-points) to 21 s (64 atoms, 1 k-point) on 4 vCPUs (AMD EPYC), summing to 2.5 min.", "r²SCAN DFPT permittivity and Born charges with their ground state (16 atoms, 30 k-points, further k-points of its own for the field's response): 22 s on 16 vCPUs (AMD EPYC).", "phono3py and FourPhonon, phonon Boltzmann transport with three-phonon scattering and randomly sampled four-phonon processes, after a fit of force constants to given forces (16 atoms, 455 three-phonon q-points): 3.5 min on 16 vCPUs (AMD EPYC).", "Together these used 5.5 vCPU-hours."]}}